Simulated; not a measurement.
{"formula": "RbPb2YCl8", "space_group": "P2/m", "property": "effective masses", "method": {"name": "r²SCAN+rVV10 without spin–orbit coupling or phonons, as the bare bands' conductivity masses, averaged over each edge's carriers at 300 K", "program": "The DFT code and BoltzTraP2 26.3.1", "known_error": "Without spin–orbit coupling, masses in compounds of Tl, Pb, Bi, Po or At can be far off, and in our tests on two lead chalcogenides were about four times the measured ones or more."}, "notes": ["A carrier's mass is the harmonic mean over directions.", "The distance to the next band is the least at one k-point, among the states within 0.1 eV of the edge.", "Spin–orbit coupling on its heavy atoms can change the masses markedly.", "Coordinates of k are in the reciprocal axes of the conventional cell.", "The remaining notes are on the crystal's structure and ground state.", "The gap of a halide in r²SCAN+rVV10 is typically 25 to 35% too narrow, by our tests.", "With spin–orbit coupling a gap in r²SCAN+rVV10 is usually too narrow, so it needn't be nearer the real one than the gap without."], "values": {"electron_mass_mₑ": 0.81, "electron_masses_by_direction_mₑ": {"along b": 0.4, "at 9° from c": 1.2, "at 9° from the normal to the bc plane": 2.8}, "electron_density_of_states_mass_mₑ": 1.0, "effective_density_of_conduction_states_at_300_K_per_cm3": 2.6e+19, "conduction_bottom_at": "zone-boundary point k = (0.5, 0, 0)", "distance_to_the_next_conduction_band_eV": 0.45, "hole_mass_mₑ": 2.2, "hole_masses_by_direction_mₑ": {"at 10° from the normal to the ab plane": 1.3, "at 10° from a": 3.0, "along b": 4.3}, "hole_density_of_states_mass_mₑ": 2.6, "effective_density_of_valence_states_at_300_K_per_cm3": 1e+20, "valence_top_at": "zone-boundary point k = (0.5, 0, 0)", "distance_to_the_next_valence_band_eV": 0.11}, "structure": {"cell": {"a": 6.482, "b": 8.889, "c": 6.628, "beta": 90.58}, "sites": [["Rb", "1a", 0, 0, 0], ["Pb", "2l", 0.5, 0.2502, 0.5], ["Y", "1b", 0, 0.5, 0], ["Cl", "2m", 0.2585, 0, 0.6047], ["Cl", "2n", 0.229, 0.5, 0.6669], ["Cl", "4o", 0.2475, 0.2892, 0.1425]], "relaxed_in": "r²SCAN+rVV10", "starting_structure": "a calculated one from the Alexandria database"}, "ground_state": {"method": "r²SCAN+rVV10", "program": "dft", "energy_above_hull_meV_per_atom": 81, "magnetic_order": "none"}, "run_times": {"this_property": ["r²SCAN+rVV10 single point with band energies, 6 runs (12 atoms, 24 k-points): from 4 s (bands at 52 k-points) to 24 s (bands at 320 k-points) on 16 vCPUs, summing to 66 s.", "BoltzTraP2, band interpolation and Boltzmann transport (12 atoms, 3 bands, 711 irreducible k-points): 16 s on 4 vCPUs (AMD EPYC).", "Together these used 19 vCPU-minutes."]}}